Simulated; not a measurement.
{"formula": "Na3DyCl6", "space_group": "P2_1/c", "property": "dielectric response", "method": {"name": "r²SCAN perturbation theory for the field, and r²SCAN+rVV10 finite displacements for the vibrations, at 0 K", "program": "our DFT code", "known_error": "In our tests against measurements, in r²SCAN, electronic permittivities of main-group and closed-shell compounds were typically 4% too high (65 crystals), but no tested crystal had 4f in the core without being an oxide."}, "notes": ["The indices and the reflectance, at normal incidence, hold well below the gap and above the vibrations, and the polarisability is by Clausius and Mossotti's relation. A single permittivity is a mean over directions, and the single index and the reflectance follow from the mean electronic permittivity. The principal indices are listed lowest first, and the birefringence is their spread.", "Tensors have x along a and y in the plane of a and b, and a Born tensor is that of the atom at its site's listed position, with a row for each direction of the field. An element's sites are numbered in the structure's order.", "The listed frequencies are harmonic, at Γ and transverse, with each degenerate set given once. Stability away from Γ wasn't calculated.", "The remaining notes are on the crystal's structure and ground state.", "Dy is calculated as trivalent, with its 4f electrons held in the core, so their moment and levels are left out. Its PAW file is pslibrary's, regenerated with an added f projector that was set by agreement with VASP.", "The gap in r²SCAN+rVV10 is usually too narrow, but the 4f levels that are left out, above all Pr's and Tb's, can really lie inside a wide gap, and make the real one narrower still."], "caution": "Some of these results are doubtful; see the notes after them.", "structure": {"cell": {"a": 6.7, "b": 7.226, "c": 11.932, "beta": 122.89}, "sites": [["Na", "2a", 0, 0, 0], ["Na", "4e", 0.2077, 0.0882, 0.7418], ["Dy", "2d", 0.5, 0, 0.5], ["Cl", "4e", 0.1114, 0.1802, 0.4313], ["Cl", "4e", 0.2518, 0.6917, 0.4205], ["Cl", "4e", 0.4052, 0.0625, 0.2576]], "relaxed_in": "r²SCAN+rVV10", "starting_structure": "a measured one from the Crystallography Open Database"}, "values": {"static_permittivity": null, "electronic_permittivity": 2.7, "ionic_permittivity": null, "refractive_index": 1.64, "principal_refractive_indices": [1.639, 1.64, 1.649], "birefringence": 0.01, "reflectance_below_the_gap": 0.059, "electronic_polarisability_Å3_per_formula_unit": 20.9, "static_permittivity_tensor": null, "electronic_permittivity_tensor": [[2.7, 0, 0.01], [0, 2.69, 0], [0.01, 0, 2.71]], "born_charges_e": [{"site": "Na1", "mean": 1.17, "tensor": [[1.14, 0.08, -0.1], [-0.08, 1.2, 0.02], [0.1, 0.07, 1.16]]}, {"site": "Na2", "mean": 1.16, "tensor": [[1.15, 0, 0.05], [0.04, 1.19, 0.02], [-0.01, 0.09, 1.15]]}, {"site": "Dy", "mean": 3.48, "tensor": [[3.51, 0.09, 0.1], [-0.01, 3.47, -0.06], [0.04, 0.04, 3.46]]}, {"site": "Cl1", "mean": -1.16, "tensor": [[-1.44, 0.38, -0.15], [0.39, -1.13, 0.12], [-0.16, 0.08, -0.9]]}, {"site": "Cl2", "mean": -1.18, "tensor": [[-1.05, -0.37, -0.16], [-0.37, -1.57, -0.29], [-0.16, -0.29, -0.92]]}, {"site": "Cl3", "mean": -1.15, "tensor": [[-0.98, 0.03, 0.26], [0.06, -0.83, 0.17], [0.26, 0.15, -1.64]]}], "infrared_active_frequencies_cm-1": [18, 31, 60, 63, 63, 73, 83, 89, 92, 92, 97, 104, 105, 109, 121, 125, 129, 150, 151, 153, 165, 185, 185, 198, 201, 212, 216, 231, 240, 243, 244, 260, 260], "permittivity_that_each_adds": null, "other_optical_frequencies_cm-1": [53, 59, 73, 85, 87, 96, 102, 108, 117, 125, 138, 142, 149, 157, 160, 164, 180, 188, 223, 232, 235, 245, 278, 278], "highest_polar_longitudinal_frequency_cm-1": 300}, "ground_state": {"method": "r²SCAN+rVV10", "program": "our DFT code", "energy_above_hull_meV_per_atom": 7, "magnetic_order_without_4f_moments": "none"}, "notes_on_the_results": {"notes": ["The static permittivity is too unsure to count as a result. A polar vibration, at 18 cm⁻¹, is too near zero to tell whether the crystal would distort, since for such a vibration a real frequency under 21 cm⁻¹ can't be told from an imaginary one. As calculated, the static permittivity would be 6.91 along b, and from 7.25 to 45.5 in the plane of a and c, with a mean of 19.9. The polar vibrations' mean frequency, weighted by what each adds and taken over inverse squares, is only roughly 21 cm⁻¹.", "The lowest optical vibration's kinetic energy is 61% Cl, 21% Dy and 18% Na, and the highest one's 100% Cl.", "The structure's symmetry forbids piezoelectricity."]}, "run_times": {"this_property": ["Our DFT code, r²SCAN+rVV10 finite-difference Γ-point phonons with their ground state (20 atoms, 24 k-points): 64 min on 16 vCPUs (AMD EPYC).", "Our DFT code, r²SCAN DFPT permittivity and Born charges with their ground state (20 atoms, 24 k-points, 96-point k-mesh for the field's response in a reduced basis): 3.2 min on 16 vCPUs (AMD EPYC).", "Together these used 18 vCPU-hours."]}}